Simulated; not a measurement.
{"formula": "TlSnVI6", "space_group": "P312", "property": "Mössbauer parameters", "of": {"nucleus": "119Sn"}, "method": {"name": "r²SCAN+rVV10", "program": "dft", "known_error": "In our tests its isomer shifts missed 27 measured ones by 0.12 mm/s on average, and its splittings were typically a quarter off, and too large for tin(II)."}, "notes": ["The parameters are for atoms at rest. Velocities are for the γ ray of 23.87 keV. They are calculated without the U, on the structure and in the magnetic order that r²SCAN+U+rVV10 gave. The splitting has the sign of eQVzz, for the excited level's tabulated quadrupole moment Q of −132 mb (Stone, IAEA, INDC(NDS)-0833, 2021).", "The hyperfine field rests on the calculated magnetic order, leaves out its orbital and dipolar parts, and isn't given as a value. At Sb in Pd₂MnSb it was 15% too large (Phys. Rev. C 13, OSTI 7362589).", "The isomer shift is against CaSnO₃ or SnO₂, from the density at the nucleus by a straight line that is fitted to the measured shifts of 27 sites. How well it ranks similar crystals hasn't been tested.", "Spin–orbit coupling is left out, which can move the gradients at and beside Tl, Sn and I. In our tests it moved some heavy elements' by next to nothing, and Bi's in Bi₂Se₃ by over half.", "The gradients are those of the magnetic state, whose order, uneven filling of the orbitals or slight distortion can give a site a gradient or an asymmetry that the structure's symmetry forbids.", "The remaining notes are on the crystal's structure and ground state.", "In our tests on five chlorides and bromides, the gap in r²SCAN with a U was up to 1.5 eV too narrow.", "r²SCAN+U+rVV10 can choose the wrong magnetic order, or give one to a crystal that really has none."], "caution": "The crystal's structure or ground state is in some doubt; see the notes after the results.", "values": {"sites": {"Sn": {"isomer_shift_mm_per_s": 3.23, "quadrupole_splitting_mm_per_s": -0.09, "Vzz_1e21_V_per_m2": 1.05, "asymmetry": 0, "Vzz_axis": "along c", "contact_hyperfine_field_T": null}}}, "structure": {"cell": {"a": 7.551, "c": 7.332}, "sites": [["Tl", "1a", 0, 0, 0], ["Sn", "1d", "1/3", "2/3", 0.5], ["V", "1f", "2/3", "1/3", 0.5], ["I", "6l", 0.3743, 0.0186, 0.728]], "relaxed_in": "r²SCAN+U+rVV10 (U = 1 eV on V)", "starting_structure": "a calculated one from the Alexandria database"}, "ground_state": {"method": "r²SCAN+U+rVV10", "program": "dft", "energy_above_hull_meV_per_atom": 50, "magnetic_order": "antiferromagnetic"}, "notes_on_the_results": {"notes": ["At Sn the calculation gives a contact hyperfine field of size 317.2 T.", "By Löwdin's projections, Sn's valence shell holds 1.76 s and 1.86 p electrons, of which the p orbital along the axis of Vzz holds 0.61 electrons, and the two across it 0.63 each on average. These counts move charge from anions to cations, so they compare only between sites with like neighbours, and to about 0.03 electron. In our tests an imbalance of under 0.2 electron followed the gradient poorly. In a few test crystals an s electron was worth about +3.6 mm/s of shift, and a p electron −0.4.", "The remaining notes are on the crystal's structure and ground state.", "The electrons with a U may settle in several states, and this is the lowest that a search found in this cell.", "The ground state's band edges weren't searched for again with spin–orbit coupling, so its gap with that may be too wide."]}, "run_times": {"this_property": ["r²SCAN+rVV10 single point (18 atoms, 18 k-points, spin-polarised): 3.4 min on 4 vCPUs (Intel Xeon).", "r²SCAN+rVV10 single point, 2 runs (18 atoms, 75 k-points, spin-polarised): 1.9 to 2.3 min each on 16 vCPUs (Intel Xeon).", "r²SCAN+rVV10 single point with electric field gradients (18 atoms, 75 k-points, spin-polarised): 81 s on 16 vCPUs (Intel Xeon).", "Together these used 1.7 vCPU-hours."]}}